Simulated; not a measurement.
{"formula": "C13H15NO5S", "space_group": "P-1", "property": "band gap", "method": {"name": "HSE06, without phonons or spin–orbit coupling, but for the values that name the coupling", "program": "dft", "known_error": ""}, "notes": ["Coordinates of k are in the reciprocal axes of the conventional cell."], "structure": {"cell": {"a": 7.815, "b": 8.059, "c": 10.562, "alpha": 90.55, "beta": 80.39, "gamma": 79.78}, "sites": [["C", "2i", 0.0149, 0.2543, 0.1883], ["C", "2i", 0.0489, 0.8798, 0.3247], ["C", "2i", 0.1373, 0.0051, 0.2804], ["C", "2i", 0.1255, 0.5938, 0.7686], ["C", "2i", 0.1374, 0.0878, 0.6097], ["C", "2i", 0.1776, 0.6134, 0.4157], ["C", "2i", 0.3204, 0.9703, 0.2146], ["C", "2i", 0.3183, 0.1066, 0.8887], ["C", "2i", 0.3836, 0.2152, 0.5447], ["C", "2i", 0.4013, 0.8083, 0.1635], ["C", "2i", 0.4242, 0.0956, 0.2064], ["C", "2i", 0.3974, 0.9429, 0.8449], ["C", "2i", 0.4201, 0.232, 0.8863], ["H", "2i", 0.0316, 0.8342, 0.8712], ["H", "2i", 0.074, 0.6583, 0.4969], ["H", "2i", 0.0804, 0.5077, 0.7068], ["H", "2i", 0.1337, 0.2901, 0.1338], ["H", "2i", 0.1561, 0.5262, 0.8532], ["H", "2i", 0.1842, 0.4793, 0.3964], ["H", "2i", 0.1778, 0.1367, 0.9253], ["H", "2i", 0.2452, 0.6311, 0.7173], ["H", "2i", 0.3021, 0.6371, 0.4395], ["H", "2i", 0.3197, 0.8437, 0.8505], ["H", "2i", 0.3652, 0.2228, 0.2413], ["H", "2i", 0.3639, 0.3588, 0.9245], ["H", "2i", 0.4112, 0.1576, 0.4482], ["H", "2i", 0.4114, 0.3428, 0.5432], ["H", "2i", 0.4633, 0.1373, 0.6047], ["O", "2i", 0.0589, 0.1684, 0.3023], ["O", "2i", 0.156, 0.7018, 0.0655], ["O", "2i", 0.1997, 0.2334, 0.5981], ["O", "2i", 0.2265, 0.9518, 0.573], ["O", "2i", 0.3592, 0.4929, 0.1672], ["N", "2i", 0.1323, 0.7082, 0.3037], ["S", "2i", 0.2618, 0.6615, 0.1639]], "relaxed_in": "r²SCAN+rVV10", "starting_structure": "a measured one from the Crystallography Open Database"}, "values": {"band_gap_eV": 3.5, "gap_type": "direct", "valence_top_at": "zone-boundary point k = (0, 0.5, 0)", "conduction_bottom_at": "zone-boundary point k = (0, 0.5, 0)", "least_direct_gap_eV": 3.5, "band_gap_with_spin_orbit_eV": 3.5}, "ground_state": {"method": "r²SCAN+rVV10", "program": "dft", "energy_above_hull_meV_per_atom": 257, "band_gap_eV": 2.75, "magnetic_order": "none"}, "notes_on_the_results": {"notes": ["Spin–orbit coupling doesn't change the gap in r²SCAN on this structure, and so is taken not to change HSE06's."]}, "run_times": {"this_property": ["HSE06 single point with band energies (70 atoms, 18 k-points, bands at 6 k-points): 21 s on 32 vCPUs (AMD EPYC).", "r²SCAN single point, 2 runs (70 atoms): 11 s (18 k-points) and 19 s (72 k-points) on 16 vCPUs.", "r²SCAN single point with band energies, 3 runs (70 atoms, 18 k-points): from 22 s (bands at 94 k-points) to 44 s (bands at 30 k-points) on 16 vCPUs, summing to 92 s.", "r²SCAN+SOC single point with band energies (70 atoms, 18 k-points, with a search for the band edges over many further k-points): 21 s on 16 vCPUs (AMD EPYC).", "Together these used 49 vCPU-minutes.", "Of these, the runs added for a study of the band edges with spin–orbit coupling (methods run: r²SCAN, r²SCAN+SOC) used 38 vCPU-minutes.", "A calculation may also rest on runs that weren't added for it."]}}